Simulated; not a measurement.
{"formula": "La2NiAgC", "space_group": "P4/mmm", "property": "plasma frequency and Fermi velocity", "method": {"name": "r²SCAN", "program": "The DFT code and BoltzTraP2 26.3.1", "known_error": "In our tests on 28 metals, its plasma frequencies missed the measured ones by 13% in the median and were mostly too high, most of all in the magnets Fe and FeSn, at 1.7 and 2.6 times the measured."}, "notes": ["BoltzTraP2 interpolated the bands from 195 irreducible k-points. The sums over the Fermi surface are at 300 K, without spin–orbit coupling. The plasma frequency is Drude's, unscreened. All electrons are taken to have one mean free path λ, which isn't calculated. Correlations that make electrons heavier are left out."], "values": {"plasma_frequency_eV": 4.14, "rms_fermi_velocity_1e5_m_per_s": 4.1, "resistivity_times_mean_free_path_1e-16_ohm_m2": 12.6, "lowest_plasma_frequency_eV": 3.45, "highest_plasma_frequency_eV": 5.26, "resistivity_times_mean_free_path_along_best_axis_1e-16_ohm_m2": 7.88, "resistivity_times_mean_free_path_along_worst_axis_1e-16_ohm_m2": 18.0}, "structure": {"cell": {"a": 5.412, "c": 3.65}, "sites": [["La", "2e", 0, 0.5, 0.5], ["Ni", "1a", 0, 0, 0], ["Ag", "1c", 0.5, 0.5, 0], ["C", "1b", 0, 0, 0.5]], "relaxed_in": "r²SCAN", "starting_structure": "a calculated one from the Alexandria database"}, "ground_state": {"method": "r²SCAN", "program": "dft", "energy_above_hull_meV_per_atom": 22, "magnetic_order": "none"}, "notes_on_the_results": {"notes": ["The plasma frequency is 3.45 eV in the ab plane and 5.26 along c, with a root mean square of 4.14. On their own k-mesh, these sums have 0.84 states per eV and atom at the Fermi level.", "The resistivity times λ is 18.0 × 10⁻¹⁶ Ω m² in the ab plane and 7.88 along c, with a harmonic mean of 12.6."]}, "run_times": {"this_property": ["r²SCAN single point with band energies, 3 runs (5 atoms, 400 k-points): from 12 s (bands at 80 k-points) to 17 s (bands at 320 k-points) on 4 vCPUs (AMD EPYC), summing to 44 s.", "BoltzTraP2, band interpolation and Boltzmann transport, 2 runs (5 atoms, 6 bands): 4 s (80 irreducible k-points) and 5 s (195 irreducible k-points) on 4 vCPUs (Intel Xeon).", "Together these used 3.5 vCPU-minutes."]}}